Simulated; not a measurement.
{"formula": "LaMg5Ir2", "space_group": "Immm", "property": "electric field gradients and quadrupole couplings", "method": {"name": "r²SCAN", "program": "dft", "known_error": "These runs use's own PAW data, which differ from the ground state's."}, "notes": ["The gradients are for atoms at rest. Vzz is the tensor's principal value of largest size. A coupling is the size of eQVzz/h, for the isotope's tabulated quadrupole moment Q (Stone, IAEA, INDC(NDS)-0833, 2021). A site's number counts its element's sites in the structure's order.", "Spin–orbit coupling is left out, which can move the gradients at and beside Ir. In our tests it moved some heavy elements' by next to nothing, and Bi's in Bi₂Se₃ by over half."], "caution": "Some of these results are doubtful; see the notes after them.", "structure": {"cell": {"a": 4.213, "b": 8.243, "c": 9.772}, "sites": [["La", "2a", 0, 0, 0], ["Mg", "2d", 0.5, 0, 0.5], ["Mg", "8l", 0, 0.1804, 0.3296], ["Ir", "4j", 0.5, 0, 0.2313]], "relaxed_in": "r²SCAN", "starting_structure": "a calculated one from the Alexandria database"}, "values": {"sites": {"La": {"Vzz_1e21_V_per_m2": 14.0, "asymmetry": 0.3, "isotope": "139La", "quadrupole_coupling_size_MHz": 69.8, "highest_NQR_line_MHz": 14.8}, "Mg1": {"Vzz_1e21_V_per_m2": -3.38, "asymmetry": 0.06, "isotope": "25Mg", "quadrupole_coupling_size_MHz": 16.3, "highest_NQR_line_MHz": 4.87}, "Mg2": {"Vzz_1e21_V_per_m2": 1.95, "asymmetry": 0.55, "isotope": "25Mg", "quadrupole_coupling_size_MHz": 9.4, "highest_NQR_line_MHz": 2.68}, "Ir": {"Vzz_1e21_V_per_m2": -11.0, "asymmetry": 0.03, "Vzz_axis": "along b", "isotope": "191Ir", "quadrupole_coupling_size_MHz": 217, "highest_NQR_line_MHz": 109}}}, "ground_state": {"method": "r²SCAN", "program": "dft", "energy_above_hull_meV_per_atom": 13, "magnetic_order": "none"}, "notes_on_the_results": {"notes": ["By Löwdin's projections in the DFT code, Ir's d orbitals hold 8.68 electrons, and dxy + dx²−y² − (dxz + dyz)/2 − dz² is −0.04, with z along the axis of Vzz. These counts move charge from anions to cations, so they compare only between sites with like neighbours, and to about 0.03 electron. A positive imbalance makes Vzz more positive, but uneven p orbitals, which aren't counted, often outweigh it.", "The gradient at Ir is less sure than the known error says.", "At La, Mg1 and Mg2, a coarser mesh of k-points may change the gradient by up to a quarter, or by 0.04 × 10²¹ V/m² where it is small."]}, "run_times": {"this_property": ["r²SCAN single point with electric field gradients (8 atoms, 2,400 k-points): 2.9 min on 4 vCPUs (Intel Xeon).", "r²SCAN single point with electric field gradients on a coarser k-mesh as a check (8 atoms, 1,152 k-points): 47 s on 4 vCPUs (Intel Xeon).", "r²SCAN single point (8 atoms, 576 k-points): 24 s on 4 vCPUs (AMD EPYC).", "Together these used 16 vCPU-minutes."]}}